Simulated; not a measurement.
{"material": "amorphous SiO₂/largely crystalline HfO₂ with an oxide layer of 50% In and 50% Nb, at 10.9×10¹⁴ cations/cm²", "family": "thinner and thicker dipole layers between amorphous silica and largely crystalline hafnia", "design": {"dopant": "Nb", "codopant": "In", "share": 50, "cations": 12}, "added_cations_1e14_per_cm2": {"In": 5.44, "Nb": 5.44}, "method": "Learned potentials made this structure. NEP89 quenched the two films, and PET-MAD relaxed them, and then, with every mass set to 25 u, melted the middle of the stack at 5000 K, held it at 3200 K for 4.5 ps, cooled it to 1400 K in 9 ps and then to 100 K, and relaxed it. r²SCAN at 500 eV (PAW, Γ point, dipole correction) then relaxed it for up to 12 steps, towards 0.12 eV/Å. Atoms tagged 0 stayed where the potentials put them, and those tagged 2 moved as one body. The undoped stacks' and crystalline oxides' values were calculated beforehand in the DFT code, with the same PAW files. A threshold shift is the vacuum step of a blank, which is the same stack with a layer of HfO₂, less this stack's. The blank's layer has as many cations as this one. What HSE06 adds to the blank is taken from a blank with eight. No cell was tested for whether bonds still join the silica to the hafnia.", "check_against_measurements": "At this dose the method failed its check. With La, Al and Y, mean shifts from the blank were 0.37 V off, where predicting no shift gives 0.29, though the three came out in the measured order. From the stack with no layer, which wasn't the check's zero, they were 0.20 V off. The measured values were interpolated or scaled from other doses, and the other elements and quantities are unchecked at this one. No measured shift was compared for In. No measured shift was compared for Nb.", "limits": "There is no silicon channel, gate metal or fixed charge, and the layer was put at the interface by hand. The potentials have no explicit long-range electrostatics. PET-MAD's energies favour large dipoles more than r²SCAN's do, so it probably exaggerates differences between layers. The slab's free faces can set its gap. The melt's height is fixed by an assumed volume for each oxide, which the added thickness mostly repeats.", "note": "This is one small glass. Its step scatters from glass to glass by 0.6 to 1.2 V, depending on the layer, so only the mean of many is a prediction. A state's shares are as the DFT code divides it among the atoms, and another division would give other shares.", "zero_of_the_shifts": "The blank only adds HfO₂ to HfO₂, which should shift nothing, yet its vacuum step lies 0.41 ± 0.05 V from that of the stack with no layer, for an unknown cause. So the zero of these shifts is unsure by about that much, and those from the blank were mostly more negative than the measured ones. This layer's mean shift is negative from the blank and positive from the stack with no layer, so the calculation doesn't show which way it moves a threshold.", "threshold_shift_of_all_cells_V": {"mean": -0.185, "standard_error": 0.071, "cells": 127, "mean_from_the_stack_with_no_layer": 0.226}, "r2SCAN": {"vacuum_step_hafnia_less_silica_eV": -0.094, "slab_gap_eV": 2.123, "highest_filled_state_shares": {"Si": 0.0, "O": 0.94, "Hf": 0.06, "In": 0.0, "Nb": 0.0}, "lowest_empty_state_shares": {"Si": 0.01, "O": 0.42, "Hf": 0.02, "In": 0.45, "Nb": 0.1}, "threshold_shift_V": -0.646, "largest_force_left_eV_per_angstrom": 0.089, "dopants": {"In": {"effective_coordination_number": 5.06, "oxygen_bond_angstrom": 2.148, "share_of_its_oxygens_on_Si": 0.31, "share_of_its_oxygens_on_Hf": 0.52}, "Nb": {"effective_coordination_number": 4.63, "oxygen_bond_angstrom": 1.92, "share_of_its_oxygens_on_Si": 0.17, "share_of_its_oxygens_on_Hf": 0.62}}, "Si_O_Si_bridges": 42, "oxygens_on_one_Si": 12, "O_O_bonds": 0}, "structure_from_the_learned_potentials": {"cell_angstrom": [10.5, 10.5, 32.0], "elements": "Si O O Si Si Si Si O O Si Si O Si O O O O O O Si O O Si O O O O Si O Si O Si O O O O O O Si O O O Si O Si O Si Si O Si O Si Si O O Si O O O O O O O Si O Si O O O O O O O O O O Hf O O O O O O Hf Hf O Hf Hf Hf Hf O Hf O O Hf Hf Hf O O O O O O Hf Hf O O O O O O O Hf O O Hf O O O O O Hf O Hf O O O O O O O Hf O Hf O Hf Hf O O O Hf O Hf Hf In O O O O Nb In O Nb O O Nb O O O O O Nb O O O O In O Nb In O O In O In O O Nb O O", "tags": "111001111100101010001101100110101000101010111000011100101001101101110101111211211211111112111211211121221121112122111221211122121221121121112211111111111111111111111111111111111111", "positions_angstrom": [[0.638, 0.356, 13.351], [3.466, 4.569, 13.209], [3.06, 8.29, 11.711], [3.596, 3.694, 6.793], [5.059, 10.08, 8.613], [7.637, 4.042, 12.556], [4.751, 7.108, 14.443], [10.036, 10.058, 12.485], [10.004, 9.357, 17.765], [1.655, 7.473, 11.539], [6.963, 6.134, 8.381], [6.933, 4.547, 8.671], [9.88, 9.448, 10.986], [4.485, 0.013, 5.403], [6.078, 4.286, 12.832], [4.47, 0.942, 7.917], [1.652, 0.968, 12.231], [0.477, 1.61, 8.06], [4.698, 9.013, 7.465], [1.615, 8.083, 7.252], [3.144, 7.347, 14.684], [10.184, 5.747, 9.533], [4.222, 6.594, 6.746], [0.298, 4.083, 11.631], [7.943, 3.718, 10.996], [10.227, 4.294, 7.402], [6.672, 10.283, 8.78], [4.333, 9.274, 11.425], [4.513, 4.818, 10.787], [5.058, 1.201, 6.4], [7.971, 2.612, 13.393], [3.952, 9.093, 6.002], [10.026, 0.098, 9.888], [4.401, 7.62, 5.466], [2.312, 8.982, 6.043], [0.42, 6.954, 7.18], [3.471, 3.85, 15.853], [8.428, 6.353, 7.678], [4.35, 3.41, 9.935], [5.656, 6.439, 7.489], [0.559, 8.36, 10.731], [4.059, 3.789, 8.341], [3.201, 1.463, 12.255], [3.468, 2.418, 10.959], [7.222, 3.26, 9.596], [4.502, 2.638, 5.949], [7.608, 0.792, 7.881], [0.862, 3.185, 7.877], [8.03, 2.126, 8.752], [7.136, 7.824, 11.045], [0.899, 7.244, 12.984], [0.804, 4.879, 10.368], [9.959, 5.845, 7.919], [2.048, 3.235, 6.777], [8.409, 8.821, 10.879], [10.395, 0.1, 8.314], [6.778, 7.143, 9.626], [1.39, 3.783, 9.304], [3.802, 5.15, 6.145], [4.189, 9.783, 9.908], [4.142, 0.12, 12.356], [8.996, 0.065, 7.452], [1.857, 1.373, 16.863], [4.739, 5.095, 12.38], [0.916, 9.347, 8.053], [2.878, 3.622, 14.377], [5.778, 2.632, 9.969], [7.618, 6.642, 12.018], [6.688, 1.162, 6.565], [1.884, 6.049, 10.812], [2.917, 7.122, 7.661], [8.776, 4.875, 13.426], [5.999, 6.1, 23.587], [1.479, 3.314, 21.937], [1.169, 0.344, 22.397], [6.737, 0.155, 26.597], [9.237, 10.095, 19.69], [7.926, 4.699, 21.817], [8.667, 5.931, 24.957], [7.496, 0.813, 19.824], [1.545, 7.11, 19.155], [9.931, 3.891, 24.216], [7.635, 8.945, 19.059], [6.022, 10.253, 18.842], [6.883, 7.133, 18.391], [4.061, 3.885, 18.364], [3.798, 3.54, 20.307], [5.201, 7.012, 21.932], [0.183, 2.186, 23.146], [5.265, 5.731, 25.466], [9.119, 7.426, 22.826], [5.541, 2.247, 23.695], [7.659, 7.885, 16.574], [3.578, 9.323, 25.425], [3.249, 7.978, 18.233], [10.31, 5.831, 23.663], [7.604, 7.509, 24.251], [3.634, 5.229, 21.635], [6.591, 6.698, 20.389], [9.958, 8.188, 20.007], [6.65, 4.733, 26.441], [1.906, 4.602, 19.742], [0.37, 7.432, 24.721], [5.497, 9.774, 25.407], [2.764, 9.325, 21.489], [8.894, 9.957, 21.747], [7.411, 2.598, 24.507], [8.121, 8.721, 13.918], [5.897, 3.601, 20.228], [3.595, 7.614, 20.477], [1.989, 2.394, 24.342], [3.652, 7.763, 23.059], [2.742, 0.466, 24.169], [6.063, 7.802, 25.577], [10.381, 1.159, 19.032], [9.093, 4.559, 17.622], [6.569, 8.37, 22.618], [6.383, 0.187, 23.79], [4.623, 4.018, 24.444], [1.548, 8.012, 16.838], [3.511, 6.463, 25.969], [2.876, 3.919, 23.364], [9.571, 2.386, 21.472], [6.875, 10.298, 21.851], [8.546, 9.189, 24.868], [9.89, 0.723, 24.312], [4.535, 1.19, 18.559], [8.902, 2.318, 26.546], [0.062, 5.655, 21.573], [1.838, 5.557, 23.934], [4.458, 1.209, 24.993], [0.435, 2.958, 20.009], [10.155, 7.352, 15.116], [8.179, 0.847, 25.427], [1.275, 8.1, 22.043], [10.272, 9.261, 23.431], [8.304, 3.974, 25.642], [4.188, 2.71, 22.232], [3.815, 10.488, 22.65], [2.358, 2.064, 19.782], [2.461, 7.59, 24.725], [1.456, 9.521, 24.473], [5.142, 4.616, 16.803], [1.905, 6.292, 21.001], [9.151, 6.97, 13.323], [3.336, 2.122, 13.778], [2.408, 9.732, 19.46], [5.334, 9.793, 20.678], [0.15, 5.808, 17.199], [7.414, 9.302, 15.459], [2.075, 4.688, 17.517], [8.905, 3.678, 19.396], [7.415, 1.981, 15.116], [8.865, 6.408, 18.743], [6.264, 0.595, 14.475], [1.362, 7.986, 14.949], [1.391, 9.796, 14.366], [0.413, 3.412, 17.881], [8.83, 3.004, 16.242], [6.968, 5.177, 17.594], [0.024, 1.521, 14.282], [2.754, 0.779, 18.366], [6.145, 3.018, 15.893], [5.241, 8.27, 18.327], [4.911, 6.624, 12.885], [8.551, 0.444, 15.836], [4.568, 10.375, 15.482], [6.199, 10.328, 16.833], [10.438, 7.601, 18.189], [10.331, 3.433, 13.459], [5.444, 8.571, 14.768], [3.407, 9.765, 17.033], [8.713, 6.597, 20.943], [6.819, 1.89, 22.068], [10.295, 1.484, 16.785], [5.398, 5.996, 15.384], [3.617, 6.193, 17.447], [7.587, 3.212, 20.864], [5.832, 8.689, 11.554], [1.34, 3.982, 14.653]]}, "structure_after_r2SCAN": {"cell_angstrom": [10.5, 10.5, 32.0], "elements": "Si O O Si Si Si Si O O Si Si O Si O O O O O O Si O O Si O O O O Si O Si O Si O O O O O O Si O O O Si O Si O Si Si O Si O Si Si O O Si O O O O O O O Si O Si O O O O O O O O O O Hf O O O O O O Hf Hf O Hf Hf Hf Hf O Hf O O Hf Hf Hf O O O O O O Hf Hf O O O O O O O Hf O O Hf O O O O O Hf O Hf O O O O O O O Hf O Hf O Hf Hf O O O Hf O Hf Hf In O O O O Nb In O Nb O O Nb O O O O O Nb O O O O In O Nb In O O In O In O O Nb O O", "tags": "111001111100101010001101100110101000101010111000011100101001101101110101111211211211111112111211211121221121112122111221211122121221121121112211111111111111111111111111111111111111", "positions_angstrom": [[0.719, 0.172, 13.302], [3.484, 4.515, 13.172], [3.181, 8.188, 11.694], [3.596, 3.694, 6.793], [5.059, 10.08, 8.613], [7.635, 3.832, 12.544], [4.866, 6.862, 14.384], [10.042, 9.964, 12.466], [10.07, 8.929, 17.639], [1.756, 7.435, 11.471], [6.963, 6.134, 8.381], [6.933, 4.547, 8.671], [9.936, 9.387, 10.956], [4.485, 0.013, 5.403], [6.07, 4.05, 12.791], [4.47, 0.942, 7.917], [1.709, 0.732, 12.13], [0.477, 1.61, 8.06], [4.698, 9.013, 7.465], [1.615, 8.083, 7.252], [3.268, 7.164, 14.603], [10.181, 5.751, 9.532], [4.222, 6.594, 6.746], [0.307, 4.198, 11.675], [7.966, 3.643, 10.97], [10.227, 4.294, 7.402], [6.672, 10.283, 8.78], [4.436, 9.188, 11.419], [4.515, 4.705, 10.76], [5.058, 1.201, 6.4], [8.02, 2.37, 13.276], [3.952, 9.093, 6.002], [10.039, 0.075, 9.887], [4.401, 7.62, 5.466], [2.312, 8.982, 6.043], [0.42, 6.954, 7.18], [3.5, 3.589, 15.745], [8.428, 6.353, 7.678], [4.347, 3.322, 9.896], [5.656, 6.439, 7.489], [0.682, 8.374, 10.693], [4.059, 3.789, 8.341], [3.222, 1.324, 12.157], [3.461, 2.277, 10.853], [7.214, 3.249, 9.579], [4.502, 2.638, 5.949], [7.608, 0.792, 7.881], [0.862, 3.185, 7.877], [8.03, 2.126, 8.752], [7.22, 7.74, 11.045], [1.003, 7.138, 12.896], [0.821, 4.895, 10.352], [9.959, 5.845, 7.919], [2.048, 3.235, 6.777], [8.496, 8.713, 10.801], [10.395, 0.1, 8.314], [6.761, 7.119, 9.628], [1.39, 3.783, 9.304], [3.802, 5.15, 6.145], [4.24, 9.731, 9.918], [4.219, 0.031, 12.344], [8.996, 0.065, 7.452], [1.989, 1.016, 16.686], [4.785, 4.945, 12.339], [0.916, 9.347, 8.053], [2.876, 3.504, 14.27], [5.787, 2.574, 9.927], [7.73, 6.521, 11.948], [6.688, 1.162, 6.565], [1.953, 6.036, 10.691], [2.917, 7.122, 7.661], [8.729, 4.671, 13.45], [6.118, 5.525, 23.424], [1.55, 2.816, 21.795], [1.332, -0.166, 22.23], [6.824, -0.408, 26.433], [9.38, 9.684, 19.559], [8.056, 4.146, 21.649], [8.754, 5.368, 24.793], [7.693, 0.466, 19.622], [1.671, 6.651, 19.046], [10.018, 3.328, 24.052], [7.722, 8.557, 19.033], [6.152, 9.946, 18.716], [6.967, 6.786, 18.288], [4.209, 3.498, 18.232], [3.954, 3.016, 20.137], [5.282, 6.425, 21.799], [0.276, 1.633, 22.988], [5.352, 5.168, 25.303], [9.204, 6.878, 22.666], [5.626, 1.69, 23.531], [7.797, 7.551, 16.488], [3.665, 8.759, 25.261], [3.379, 7.588, 18.141], [10.397, 5.263, 23.499], [7.691, 6.946, 24.087], [3.784, 4.695, 21.471], [6.665, 6.204, 20.232], [10.082, 7.761, 19.889], [6.737, 4.169, 26.277], [2.026, 4.141, 19.602], [0.457, 6.869, 24.557], [5.584, 9.21, 25.243], [2.816, 8.859, 21.322], [9.015, 9.466, 21.616], [7.498, 2.034, 24.343], [8.301, 8.452, 13.845], [6.036, 3.025, 20.066], [3.725, 7.167, 20.335], [2.076, 1.831, 24.178], [3.712, 7.128, 22.899], [2.829, -0.097, 24.005], [6.15, 7.239, 25.413], [10.576, 0.715, 18.837], [9.165, 4.197, 17.506], [6.638, 7.822, 22.452], [6.47, -0.376, 23.626], [4.71, 3.455, 24.28], [1.671, 7.656, 16.778], [3.598, 5.9, 25.805], [2.963, 3.358, 23.208], [9.696, 1.83, 21.282], [6.988, 9.739, 21.717], [8.633, 8.625, 24.704], [9.977, 0.16, 24.148], [4.593, 0.807, 18.452], [8.989, 1.755, 26.382], [0.177, 5.145, 21.39], [1.925, 4.994, 23.77], [4.545, 0.646, 24.829], [0.552, 2.533, 19.858], [10.318, 7.033, 15.035], [8.266, 0.284, 25.264], [1.366, 7.589, 21.884], [10.347, 8.692, 23.298], [8.391, 3.411, 25.478], [4.264, 2.14, 22.067], [3.95, 9.843, 22.548], [2.455, 1.625, 19.635], [2.548, 7.027, 24.561], [1.543, 8.958, 24.309], [5.239, 4.271, 16.679], [2.041, 5.81, 20.877], [9.314, 6.705, 13.218], [3.298, 2.044, 13.623], [2.487, 9.295, 19.302], [5.441, 9.471, 20.507], [0.238, 5.426, 17.092], [7.552, 8.968, 15.382], [2.171, 4.337, 17.41], [9.019, 3.246, 19.245], [7.493, 1.657, 14.994], [8.949, 6.023, 18.622], [6.374, 0.283, 14.318], [1.476, 7.766, 14.892], [1.434, 9.594, 14.317], [0.512, 3.029, 17.732], [8.898, 2.724, 16.073], [7.054, 4.835, 17.451], [0.164, 1.375, 14.224], [2.812, 0.362, 18.201], [6.188, 2.651, 15.77], [5.362, 7.962, 18.174], [5.049, 6.464, 12.807], [8.671, 0.155, 15.696], [4.707, 10.084, 15.406], [6.361, 10.083, 16.708], [10.559, 7.198, 18.091], [10.327, 3.27, 13.411], [5.612, 8.281, 14.738], [3.508, 9.391, 16.88], [8.81, 6.065, 20.784], [6.938, 1.337, 21.926], [10.419, 1.205, 16.615], [5.47, 5.69, 15.272], [3.756, 5.823, 17.355], [7.723, 2.637, 20.704], [5.935, 8.626, 11.576], [1.35, 3.895, 14.555]]}, "run_times": ["melt and quench of 2 cells with the learned potential PET-MAD, 64 runs (180 atoms): 2,372 to 5,645 s each on 4 vCPUs (AMD EPYC, Intel Xeon).", "r²SCAN relaxation, 128 runs (180 atoms): 135 to 1,018 s each on 16 vCPUs (AMD EPYC, Intel Xeon).", "HSE06 single point, 4 runs (180 atoms): 771 to 895 s each on 16 vCPUs (AMD EPYC)."]}